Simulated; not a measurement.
{"formula": "CuAuGa2O4", "space_group": "P-6m2", "property": "surface energy and band edges", "of": {"face": "(1 0 -1 0)", "terminations": ["AuO2, with 2 Ga at 0.86 Å beneath it as cut", "CuO2, with 2 Ga at 0.86 Å beneath it as cut"]}, "method": {"name": "r²SCAN on a slab, with HSE06 for the band edges that are marked so", "program": "dft", "known_error": "In our tests on ten faces, ionisation energies were on average 0.4 eV off in HSE06 and 0.8 in r²SCAN, and up to 1.1 and 1.7 too low (MgO), and seven faces' affinities 0.3 and 0.4 eV off on average, and up to 0.9 and 1.2; the surface energy is untested."}, "notes": ["The band edges are the crystal's own, and leave out the face's states in the gap, which either side may hold.", "The cut breaks 11.3 Ga–O (1.99 Å) bonds per nm², besides 5.6 Au–Au (2.99 Å) contacts, for the two new faces together.", "The slab's two sides differ, so its energy and stress are their means, and any pair of numbers is in the order of the terminations.", "The slab is bare and stoichiometric. A learned potential (PET-OMat) chose its cut and starting positions, from which r²SCAN relaxed it, with its middle held. A reconstruction may have been missed.", "The values leave out spin–orbit coupling.", "The remaining notes are on the crystal's structure and ground state.", "r²SCAN binds monovalent Cu in oxides too weakly against divalent Cu and the metal, by about 0.1 eV for each Cu atom in our test against measurement. So it makes Cu₂O unstable against CuO and Cu, though the real one is stable.", "r²SCAN puts Cu's and Ag's filled d levels too high, so such a compound's gap is typically 0.8 to 1.5 eV too narrow, and can close."], "structure": {"cell": {"a": 2.986, "c": 11.879}, "sites": [["Cu", "1a", 0, 0, 0], ["Au", "1d", "1/3", "2/3", 0.5], ["Ga", "2i", "2/3", "1/3", 0.2402], ["O", "2g", 0, 0, 0.1556], ["O", "2h", "1/3", "2/3", 0.3236]], "relaxed_in": "r²SCAN", "starting_structure": "a calculated one from the Open Quantum Materials Database", "slab": {"atoms": 48, "thickness_A": 15.5, "surface_cell": {"a": 2.99, "b": 11.88, "gamma": 90.0}}}, "values": {"mean_surface_energy_J_per_m2": 0.89, "ionisation_energy_eV": [5.2, 5.12], "electron_affinity_eV": [4.52, 4.43], "ionisation_energy_hse06_eV": [5.57, 5.52], "electron_affinity_hse06_eV": [4.08, 4.04], "filled_surface_states_above_valence_top_eV": 0.19, "mean_tensile_surface_stress_averaged_over_directions_N_per_m": 2.0, "outer_atoms_move_out_from_slab_middle_A": [{"Au": 0.03, "O": -0.01}, {"Cu": -0.1, "O": -0.04}]}, "ground_state": {"method": "r²SCAN", "program": "dft", "energy_above_hull_meV_per_atom": 77, "magnetic_order": "none"}, "run_times": {"this_property": ["The learned potential PET-OMat, first guess at the structure, which DFT may not use (8 atoms): 10 s on 4 vCPUs (AMD EPYC).", "The learned potential PET-OMat, screening and relaxations of candidate slabs, 5 runs (at most 128 atoms): from 72 s (1 face) to 5.0 min (13 faces) on 16 vCPUs, summing to 12 min.", "r²SCAN single point, 18 runs: from 24 s (48 atoms, 30 k-points, cell with vacuum) to 8.9 min (128 atoms, 50 k-points, cell with vacuum) on 16 vCPUs, summing to 52 min.", "r²SCAN single point, 12 runs: from 26 s (8 atoms, 414 k-points) to 5.8 min (8 atoms, 2,907 k-points) on 4 vCPUs (Intel Xeon), summing to 23 min.", "r²SCAN relaxation in a fixed cell, 6 runs (cell with vacuum): from 18 s (32 atoms, 16 k-points, 4 steps) to 5.5 min (128 atoms, 8 k-points, 6 steps) on 16 vCPUs, summing to 8.8 min.", "r²SCAN single point with band energies, 3 runs (cell with vacuum): from 32 s (48 atoms, 30 k-points, bands at 27 k-points) to 15 min (128 atoms, 15 k-points, bands at 22 k-points) on 16 vCPUs, summing to 20 min.", "r²SCAN single point with band energies, 2 runs (8 atoms, bands at 1 k-point): 9 s (243 k-points) and 10 s (300 k-points) on 4 vCPUs (Intel Xeon).", "HSE06 single point with band energies (8 atoms, 243 k-points, bands at 2 k-points): 44 s on 16 vCPUs (Intel Xeon).", "HSE06 single point, 3 runs (cell with vacuum): from 58 s (32 atoms, 12 k-points) to 5.8 min (80 atoms, 6 k-points) on 16 vCPUs, summing to 11 min.", "Together these used 30 vCPU-hours.", "These runs were for 6 cuts of its faces together."]}}